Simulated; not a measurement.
{"formula": "LuBiCl6", "space_group": "C2", "property": "effective masses", "method": {"name": "r²SCAN+rVV10 without spin–orbit coupling or phonons, as the bare bands' conductivity masses, averaged over each edge's carriers at 300 K", "program": "The DFT code and BoltzTraP2 26.3.1"}, "notes": ["The layers lie in the ab plane.", "A carrier's mass is the harmonic mean over directions.", "The distance to the next band is the least at one k-point, among the states within 0.1 eV of the edge.", "Spin–orbit coupling on its heavy atoms can change the masses markedly.", "Coordinates of k are in the reciprocal axes of the conventional cell.", "The remaining notes are on the crystal's structure and ground state.", "Without spin–orbit coupling, the gap in r²SCAN+rVV10 of a compound of Pb, Bi or Po can be far wider than the real one, as it is in PbTe and Bi₂Te₃.", "With spin–orbit coupling a gap in r²SCAN+rVV10 is usually too narrow, so it needn't be nearer the real one than the gap without."], "caution": "Some of these results are doubtful; see the notes after them.", "values": {"electron_mass_mₑ": 4.5, "electron_masses_by_direction_mₑ": {"along b": 3.0, "along a": 3.5, "normal to the ab plane": 19}, "electron_mass_within_layers_mₑ": 3.2, "electron_density_of_states_mass_mₑ": 5.6, "effective_density_of_conduction_states_at_300_K_per_cm3": 3.4e+20, "conduction_bottom_at": "near k = (0.03, 0, 0.2)", "distance_to_the_next_conduction_band_eV": 0.27, "hole_mass_mₑ": 3.4, "hole_masses_by_direction_mₑ": {"at 11° from the normal to the bc plane": 2.2, "at 11° from c": 4.0, "along b": 5.3}, "hole_mass_within_layers_mₑ": 3.4, "hole_density_of_states_mass_mₑ": 7.4, "effective_density_of_valence_states_at_300_K_per_cm3": 5.1e+20, "valence_top_at": "near k = (0.23, 0.08, 0.25)", "distance_to_the_next_valence_band_eV": 0.37}, "structure": {"cell": {"a": 6.815, "b": 11.796, "c": 6.314, "beta": 110.92}, "sites": [["Lu", "2a", 0, 0, 0], ["Bi", "2a", 0, 0.6678, 0], ["Cl", "4c", 0.2274, 0.8414, 0.2543], ["Cl", "4c", 0.2332, 0.0051, 0.7546], ["Cl", "4c", 0.2467, 0.1542, 0.2491]], "relaxed_in": "r²SCAN+rVV10", "starting_structure": "a guess, made by putting other elements into another crystal's structure, and relaxing or resizing it with learned potentials"}, "ground_state": {"method": "r²SCAN+rVV10", "program": "dft", "energy_above_hull_meV_per_atom": 13, "magnetic_order": "none"}, "notes_on_the_results": {"on_the_method": {"known_error": "We have no test on bands as narrow as its electrons' and holes', whose masses depend strongly on the functional, and whose real carriers often hop as small polarons."}}, "run_times": {"this_property": ["r²SCAN+rVV10 single point with band energies, 4 runs (8 atoms, 36 k-points): from 8 s (bands at 76 k-points) to 37 s (bands at 287 k-points) on 16 vCPUs, summing to 84 s.", "r²SCAN+rVV10 single point with band energies, 2 runs (8 atoms, 36 k-points): 5 s (bands at 2 k-points) and 16 s (bands at 55 k-points) on 4 vCPUs.", "BoltzTraP2, band interpolation and Boltzmann transport (8 atoms, 5 bands, 378 irreducible k-points): 9 s on 4 vCPUs (Intel Xeon).", "Together these used 24 vCPU-minutes."]}}